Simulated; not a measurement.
{"formula": "Fe3CuSb12", "space_group": "R-3", "property": "relaxed structure and formation energy", "method": {"name": "r²SCAN", "program": "dft", "known_error": "On magnetic metals in our tests, it missed measured formation enthalpies by 0.08 eV per atom and volumes by 2% on average. Its competing phases and elements may have used any of our builds. Put on one zero, their energies agreed within 0.13 meV per atom in nine of ten, but about one magnetic run in fifty ended in another state."}, "notes": ["A learned potential took the relaxation's first steps, and DFT finished it. No distortion of lower symmetry was looked for, except any that an order of spins or orbitals brings, so the crystal may be unstable against one.", "The values with spin–orbit coupling rest on a further run, with no atom moved and the spins started along c. All the others leave it out.", "The hull is built from a list of measured and predicted phases of these elements, in the same method. Most of those were relaxed by a learned potential and then loosely by DFT, which in a few left the potential's cell as it was.", "In our tests the cohesive energies of 22 transition metals missed by 0.4 eV per atom on average, and a compound carries its elements' errors in proportion.", "A label such as Sb1 counts that element's sites, in the structure's order.", "The formation energy is relative to ferromagnetic bcc Fe, fcc Cu and rhombohedral Sb.", "Our list of phases has no other structure of this formula, so none was compared.", "r²SCAN puts the magnetic metals Cr, Fe and Co too low in energy beside many of their compounds, so one that has been made can seem unstable, most of all where that element is among its competing phases. In our tests, the formation energies of CoSb, Co₂P, Zr₂Co, HfCo₂, FeGe, FeSi and Cr₃Si lay about 0.1 to 0.2 eV per atom above measured ones, but those of Pt's alloys with Cr or Fe (CrPt₃, FePt, FePt₃ and Fe₃Pt) lay about as far below.", "r²SCAN can give a metal moments that are too large, or that the real one lacks, and can choose the wrong order."], "caution": "Some of these results are doubtful; see the notes after them.", "structure": {"cell": {"a": 12.949, "c": 7.948}, "sites": [["Fe", "9d", 0.5, 0, 0.5], ["Cu", "3b", 0, 0, 0.5], ["Sb", "18f", 0.0075, 0.1778, 0.326], ["Sb", "18f", 0.0574, 0.783, 0.1145]], "relaxed_in": "r²SCAN", "before_relaxation": {"source": "a calculated one, made by putting other elements into a structure from the Materials Project or the Crystallography Open Database and relaxing it with the learned potential PET-OMat", "space_group": "R-3", "cell": {"a": 13.039, "c": 7.959}, "sites": [["Fe", "9d", 0.5, 0, 0.5], ["Cu", "3b", 0, 0, 0.5], ["Sb", "18f", 0.0057, 0.1782, 0.3268], ["Sb", "18f", 0.0559, 0.7835, 0.1127]]}}, "values": {"formation_energy_eV_per_atom": 0.047, "energy_above_hull_meV_per_atom": 47, "cohesive_energy_eV_per_atom": 2.98, "band_gap_eV": 0.0, "states_at_fermi_level_per_eV_per_atom": 0.016, "unenhanced_sommerfeld_coefficient_mJ_per_K2_per_mol_of_atoms": 0.04, "density_g_per_cm3": 7.3, "volume_Å3_per_atom": 24.04, "magnetic_order": "antiferromagnetic", "kind_of_order_is_decided_in_this_method": true, "net_moment_μB_per_formula_unit": 0.0, "formation_energy_with_spin_orbit_eV_per_atom": 0.05, "band_gap_with_spin_orbit_eV": 0.0, "states_at_fermi_level_with_spin_orbit_per_eV_per_atom": 0.02, "dimensions_of_bonding": 3, "is_polar": false, "nearest_neighbours_Å": {"Fe–Sb": 2.53, "Cu–Sb": 2.65}, "neighbours": {"Fe": "6 Sb (2 at 2.53 and 4 at 2.55 Å) [octahedron, angles 84 to 96°]", "Cu": "6 Sb at 2.65 Å [octahedron, angles 85 to 95°]", "Sb1": "1 Fe at 2.53 Å, 1 Cu at 2.65 Å and 2 Sb at 2.89 and 3.00 Å", "Sb2": "2 Fe at 2.55 Å (128° apart) and 2 Sb at 2.89 and 3.00 Å"}, "lowest_mixture_of_other_formulas": [{"formula": "Sb", "share_of_atoms": 0.75}, {"formula": "Fe", "share_of_atoms": 0.188}, {"formula": "Cu", "share_of_atoms": 0.062}], "energy_above_that_mixture_meV_per_atom": 47}, "notes_on_the_results": {"notes": ["The states at the Fermi level are averaged over about 0.1 eV. The mesh of k-points doesn't resolve so few, so they and the Sommerfeld coefficient are only rough.", "In its magnetic order, a distortion strains the crystal by up to 0.5% and shifts atoms by up to 0.05 Å, which is averaged out in the structure that is given.", "Any gap is under 0.05 eV, as the valence and conduction bands touch or nearly do. They are at most 0.01 eV apart.", "With spin–orbit coupling any gap is at most 0.04 eV.", "Its bands, in r²SCAN, touch or overlap only slightly, and that functional can close a real gap."]}, "run_times": {"relaxation_and_ground_state": ["The learned potential PET-OMat, first guess at the structure, which DFT may not use (16 atoms): 11 s on 4 vCPUs (AMD EPYC).", "r²SCAN single point, 2 runs (16 atoms): 19 s (5×5×5 k-mesh, light settings) and 22 s (3×3×3 k-mesh, spin-polarised) on 4 vCPUs (AMD EPYC).", "r²SCAN single point, 23 runs (spin-polarised): from 14 s (16 atoms, 108 k-points, light settings) to 4.8 min (32 atoms, 80 k-points, light settings) on 16 vCPUs, summing to 29 min.", "r²SCAN relaxation, 6 runs (spin-polarised): from 38 s (16 atoms, 5×5×5 k-mesh, 5 steps) to 3.3 min (32 atoms, 60 k-points, 5 steps) on 16 vCPUs (AMD EPYC), summing to 8.8 min.", "r²SCAN single point with band energies, 5 runs (32 atoms, 128 k-points, spin-polarised): from 2.5 min (bands at 38 k-points) to 5.2 min (bands at 115 k-points) on 16 vCPUs, summing to 18 min.", "r²SCAN single point with density of states (32 atoms, 32 k-points, 256-point k-mesh for the density of states, spin-polarised): 4.6 min on 16 vCPUs (AMD EPYC).", "r²SCAN+SOC single point with density of states (32 atoms, 32 k-points, 256-point k-mesh for the density of states): 1.9 h on 16 vCPUs (AMD EPYC).", "r²SCAN+SOC single point with band energies (32 atoms, 32 k-points, bands at 15 k-points): 5.5 min on 16 vCPUs (AMD EPYC).", "Together these used 48 vCPU-hours."]}}